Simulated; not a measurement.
{"formula": "Zn2Ga", "space_group": "I4/mmm", "property": "Bader charges", "method": {"name": "r²SCAN, with Bader's analysis of the density", "program": "our DFT code", "known_error": "In our tests on over 100 crystals, our DFT code's and VASP's mean charges of an element differed by 0.01 e in the median, and by about 0.3 e at most, in perchlorates, where our DFT code's match a calculation with all the electrons."}, "notes": ["A Bader charge is not an oxidation state: in a salt it's usually smaller, and in an alloy it also counts how the atoms share the space.", "Our own script averages the atoms' charges, and gives any maximum of the density on a bond between two like atoms of a non-metal or metalloid to those atoms.", "Electrons between the atoms, as in an electride, count as an atom's unless the density has a maximum there."], "structure": {"cell": {"a": 3.599, "c": 7.397}, "sites": [["Zn", "4e", 0, 0, 0.3342], ["Ga", "2a", 0, 0, 0]], "relaxed_in": "r²SCAN", "starting_structure": "a calculated one, made by putting other elements into a structure from the Materials Project or the Crystallography Open Database and relaxing it with the learned potential PET-OMat"}, "values": {"mean_charges_e": {"Zn": 0.04, "Ga": -0.09}, "mean_basin_volumes_Å3": {"Zn": 15.3, "Ga": 17.4}}, "ground_state": {"method": "r²SCAN", "program": "our DFT code", "energy_above_hull_meV_per_atom": 59, "magnetic_order": "none"}, "run_times": {"this_property": ["Our DFT code, r²SCAN single point with Bader charges (3 atoms, 4,500 k-points): 14 s on 4 vCPUs (AMD EPYC)."]}}